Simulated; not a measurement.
{"formula": "FePt2Au", "space_group": "R-3m", "property": "altermagnetism and spin splitting", "method": {"name": "r²SCAN", "program": "dft", "known_error": "Its classing of a given order agreed with a second analysis for all 137 antiferromagnets in our tests, so it is as sure as the calculated order and structure."}, "notes": ["In the calculated order, spins are parallel out to 8.35 Å, and opposed in all of the Fe–Fe pairs at 9.24 Å and in half at 9.65 Å. The real crystal's pattern can be another.", "The values leave out spin–orbit coupling.", "The remaining notes are on the crystal's structure and ground state.", "r²SCAN puts the magnetic metals Cr, Fe and Co too low in energy beside many of their compounds, so one that has been made can seem unstable, most of all where that element is among its competing phases.", "r²SCAN can give a metal moments that are too large, or that the real one lacks, and can choose the wrong order."], "caution": "The crystal's structure or ground state is in some doubt; see the notes after the results.", "structure": {"cell": {"a": 2.783, "c": 27.306}, "sites": [["Fe", "3a", 0, 0, 0], ["Pt", "6c", 0, 0, 0.2577], ["Au", "3b", 0, 0, 0.5]], "relaxed_in": "r²SCAN", "starting_structure": "a calculated one from the Alexandria database"}, "values": {"is_altermagnet": false, "largest_spin_moment_within_a_sphere_μB": 3.3}, "ground_state": {"method": "r²SCAN", "program": "dft", "energy_above_hull_meV_per_atom": 79, "magnetic_order": "antiferromagnetic", "kind_of_order_is_decided_in_this_method": false}, "notes_on_the_results": {"notes": ["It isn't an altermagnet, since a translation takes one spin's atoms to the other's, which makes the two spins' bands the same at every k-point. None of the orders that were searched is one.", "The remaining notes are on the crystal's structure and ground state.", "The magnetic order is undecided, since the lowest states are too close to rank with confidence."]}}